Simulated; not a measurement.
{"formula": "RbPuGeTe3", "space_group": "P2_1/m", "property": "electric field gradients and quadrupole couplings", "method": {"name": "r²SCAN+rVV10", "program": "dft", "known_error": "In our tests on 74 crystals, none a known magnet or with a U, 83 quadrupole couplings lay typically 10% from the measured ones, but small ones can be far off, and in four salts with nearly degenerate d orbitals Fe's Mössbauer splittings were mostly 1.6 to 3 times too large."}, "notes": ["The gradients are for atoms at rest. Vzz is the tensor's principal value of largest size. A coupling is the size of eQVzz/h, for the isotope's tabulated quadrupole moment Q (Stone, IAEA, INDC(NDS)-0833, 2021). A site's number counts its element's sites in the structure's order.", "Spin–orbit coupling is left out, which can move the gradients at and beside Pu and Te. In our tests it moved some heavy elements' by next to nothing, and Bi's in Bi₂Se₃ by over half.", "The gradients are those of the magnetic state, whose order, uneven filling of the orbitals or slight distortion can give a site a gradient or an asymmetry that the structure's symmetry forbids. Where it makes a site's atoms differ, the largest is given. An NQR line leaves out the hyperfine field of that order, which would split it.", "The remaining notes are on the crystal's structure and ground state.", "A partly filled 5f shell has several states in r²SCAN, and a calculation can end in one that is up to 0.1 eV per atom above the lowest, with another gap and another ranking of the magnetic orders.", "With moments on an open 5f shell, the gap in r²SCAN+rVV10 was typically one to two thirds of HSE06's in our tests, both without spin–orbit coupling, which may narrow them.", "With spin–orbit coupling a gap in r²SCAN+rVV10 is usually too narrow, so it needn't be nearer the real one than the gap without.", "r²SCAN+rVV10 can choose the wrong magnetic order, or give one to a crystal that really has none."], "caution": "The crystal's structure or ground state is in some doubt; see the notes after the results.", "structure": {"cell": {"a": 9.275, "b": 4.315, "c": 11.945, "beta": 110.2}, "sites": [["Rb", "2e", 0.2322, 0.25, 0.2846], ["Pu", "2e", 0.6318, 0.25, 0.1628], ["Ge", "2e", 0.1203, 0.25, 0.5515], ["Te", "2e", 0.107, 0.25, 0.7706], ["Te", "2e", 0.6257, 0.25, 0.8989], ["Te", "2e", 0.6724, 0.25, 0.4365]], "relaxed_in": "r²SCAN+rVV10", "starting_structure": "a calculated one from the Alexandria database"}, "values": {"sites": {"Rb": {"Vzz_1e21_V_per_m2": -1.96, "asymmetry": 0.15, "Vzz_axis": "at 42° to its shortest bond (to Te)", "isotope": "87Rb", "quadrupole_coupling_size_MHz": 6.34, "highest_NQR_line_MHz": 3.18}, "Pu": {"Vzz_1e21_V_per_m2": null}, "Ge": {"Vzz_1e21_V_per_m2": -6.97, "asymmetry": 0.42, "isotope": "73Ge", "quadrupole_coupling_size_MHz": 33.0, "highest_NQR_line_MHz": 5.42}, "Te1": {"Vzz_1e21_V_per_m2": 39.3, "asymmetry": 0.07}, "Te2": {"Vzz_1e21_V_per_m2": 2.76, "asymmetry": 0.52}, "Te3": {"Vzz_1e21_V_per_m2": -36.7, "asymmetry": 0.56}}}, "ground_state": {"method": "r²SCAN+rVV10", "program": "dft", "energy_above_hull_meV_per_atom": 38, "magnetic_order": "ferromagnetic", "kind_of_order_is_decided_in_this_method": false}, "notes_on_the_results": {"notes": ["In 10²¹ V/m², Vzz comes out as +7.16 (asymmetry 0.33) at Pu. That isn't given as a value, since the f shell may be partly filled, and this calculation can't be relied on for which of its orbitals are filled.", "The remaining notes are on the crystal's structure and ground state.", "The ground state's moments on plutonium are the spins alone, without the orbital moments that spin–orbit coupling brings. The real moments on plutonium, and their order, may be quite different, or they may vanish.", "The magnetic order is undecided, since the lowest states are too close to rank with confidence."]}, "run_times": {"this_property": ["r²SCAN+rVV10 single point with electric field gradients (12 atoms, 128 k-points, spin-polarised): 2.5 min on 16 vCPUs (Intel Xeon)."]}}